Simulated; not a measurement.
{"formula": "Cs2NaYSb2", "space_group": "Ibam", "property": "lattice thermal conductivity", "of": {"temperature_K": 600}, "method": {"name": "the phonons' Boltzmann equation with three-phonon, four-phonon and isotope scattering, and wave-like tunnelling between branches, on forces from r²SCAN+rVV10", "program": "The DFT code, phono3py 4.13 and FourPhonon 1.3, with our own scripts for the force constants", "known_error": "In our tests near 300 K, some in PBEsol, crystals that were too anharmonic for this method or had imaginary modes came out at 0.3 to 4 times the measured value."}, "notes": ["The crystal is taken as perfectly ordered, and any mixing of its elements on one kind of site, as in a solid solution, would usually lower the conductivity, and greatly if their masses differ widely.", "Wavevectors q are in the reciprocal axes of the conventional cell. After ≡ comes the shortest equivalent one.", "The values leave out spin–orbit coupling.", "The remaining notes are on the crystal's structure and ground state.", "The gap in r²SCAN+rVV10 is typically 20 to 30% too narrow, by our tests."], "caution": "Some of these results are doubtful; see the notes after them.", "values": {"conductivity_W_per_m_K": null}, "structure": {"cell": {"a": 7.566, "b": 17.313, "c": 7.56}, "sites": [["Cs", "8j", 0.2158, 0.1799, 0], ["Na", "4a", 0, 0, 0.25], ["Y", "4b", 0.5, 0, 0.25], ["Sb", "8j", 0.2267, 0.4059, 0]], "relaxed_in": "r²SCAN+rVV10", "starting_structure": "a guess, made by putting other elements into another crystal's structure, and relaxing or resizing it with learned potentials"}, "ground_state": {"method": "r²SCAN+rVV10", "program": "dft", "energy_above_hull_meV_per_atom": 0, "magnetic_order": "none"}, "notes_on_the_results": {"notes": ["The conductivity isn't settled, since in displacements as large as thermal motion's at 600 K the cubic forces are 32.8% of the harmonic ones, and we trust force constants of the lattice at rest only up to 30%. Its phonons' widths are on average 5.3% of their frequencies. The fitted force constants give no imaginary phonon.", "The solution itself came to 0.58 W/(m K), as a mean over directions. That and the figures below may be far off, and count as no values. In our tests, crystals that were too anharmonic mostly came out at 0.4 to 0.9 times their measured conductivities, but CuI at 4 times. The force constants were fitted to the forces in 118 randomly displaced supercells, with Born charges found by perturbation theory with r²SCAN.", "By direction, the solution came to 0.59 W/(m K) along a, 0.37 along b and 0.76 along c.", "The heat capacity is 1.00 MJ/(m³ K). In displacements as large as classical thermal motion's, the cubic forces are 33% of the harmonic ones. The strongest bonds set that figure, which says little of a loosely held atom. Over all the modes, most of which carry little heat, the phonons' widths are on average 5.3% of their frequencies. Four-phonon collisions make 19% of the scattering of those that carry the heat.", "Half of the heat is carried by phonons below 23 cm⁻¹, and nine tenths below 71, in a spectrum that reaches 205 and whose widest gap runs from 94 to 112. Half is carried by free paths of over 13 nm, in modes that hold 1.3% of the heat capacity. Half is carried by phonons that are faster than 1.5 km/s, and half by those that live longer than 7.2 ps. These medians follow whichever modes still carry the heat, so more scattering can raise them. Those figures are of the mean over directions. In the worst one, half of the heat is carried by modes that hold 0.53% of the heat capacity, and the carriers' velocities have a median component that way of 0.89 km/s, and their lifetimes a median of 7.2 ps. In the best, those are 0.99%, 1.2 km/s and 6.6 ps.", "By frequency, in steps of 20 cm⁻¹ from zero, the shares of the heat are 41, 35, 10, 6, 1, 0, 1 and 1%, with 5% above 160. By branch, counted from the lowest at each wavevector, the first 6 carry 28, 28, 20, 1, 1 and 1%, and the other 30 together 23%.", "These are the 8 modes with the largest shares of the heat on this mesh of 810 wavevectors, each with its number of equivalent wavevectors, its frequency, speed and lifetime, and their joint share: branch 3 at q = (1/9, 1/5, 1/9), ×8, 21 cm⁻¹, 2.6 km/s, 11 ps, 1.9%; branch 2 at q = (1/9, 0, 0), ×2, 9 cm⁻¹, 1.7 km/s, 75 ps, 1.9%; branch 2 at q = (0, 0, 1/9), ×2, 9 cm⁻¹, 1.8 km/s, 72 ps, 1.9%; branch 3 at q = (1/9, 0, 0), ×2, 14 cm⁻¹, 2.9 km/s, 25 ps, 1.7%; branch 3 at q = (0, 0, 1/9), ×2, 15 cm⁻¹, 3.0 km/s, 22 ps, 1.7%; branch 2 at q = (1/9, 1/5, 0), ×4, 9 cm⁻¹, 1.6 km/s, 45 ps, 1.6%; branch 3 at q = (0, 1/5, 1/9), ×4, 17 cm⁻¹, 2.8 km/s, 16 ps, 1.6%; branch 3 at q = (0, 1/5, 0), ×2, 10 cm⁻¹, 2.7 km/s, 37 ps, 1.6%. The modes nearest Γ also stand for the longer waves that the mesh misses, so their shares, and those of the lowest frequencies, depend on the mesh. The four-phonon rates are sampled at random, so the lifetime and share of a mode that is scattered mostly that way can be far off.", "It would be 24% higher without four-phonon scattering, the same with one isotope of each element, and the same by relaxation times, which treat every collision as resisting the flow. Tunnelling between modes gives 16% of it, or 0.09 W/(m K), which is left out of the shares of the heat above. Our own correction for the longest sound waves, which phono3py's mesh samples poorly, gives 9% of the conductivity. In grains of 100 nm, whose walls scatter every phonon, it is 0.49 W/(m K), or 84% as much. That includes 0.09 W/(m K) of tunnelling, which was calculated again with the walls' scattering added to the modes' widths. Of the heat in those grains, tunnelling aside, half is carried below 27 cm⁻¹ and nine tenths below 81, and the lowest three branches carry 70%. With tunnelling, the conductivity within such a grain is 0.49 W/(m K) along a, 0.32 along b and 0.65 along c. Tunnelling isn't calculated again for the mean values without four-phonon scattering and with one isotope of each element, but is held at 0.09 W/(m K).", "By the fitted force constants, the lowest optical mode at Γ is 41 cm⁻¹, with 82% of its kinetic energy on Cs and 17% on Sb; and the lowest mode of the waves that double the cell, at the zone-boundary point q = (0, 0, 1) ≡ (0, 1, 0), is 13 cm⁻¹, moving the atoms mostly along c, with 47% of its kinetic energy on Sb, 32% on Cs and 17% on Y. Under 40 cm⁻¹ the fit can be off by tens of cm⁻¹, and can hide a weak instability. A mode can be low because its atoms are heavy, so these shares needn't show which atom is held most loosely.", "At 600 K its phonons are strongly damped. Heat then also shifts their frequencies, which is left out, and can change the value by a third or more.", "A separate calculation of its harmonic spectrum, by frozen waves, found no imaginary mode at its own wavevectors."]}, "run_times": {"this_property": ["Drawing of randomly displaced supercells: 1 s on 4 vCPUs (Intel Xeon).", "r²SCAN+rVV10 single point, 122 runs: from 8 s (36 atoms, 4 k-points) to 1.8 min (60 atoms, 12 k-points) on 16 vCPUs, summing to 58 min.", "r²SCAN DFPT permittivity and Born charges with their ground state (12 atoms, 32 k-points, further k-points of its own for the field's response): 38 s on 16 vCPUs (Intel Xeon).", "phono3py and FourPhonon, phonon Boltzmann transport with three-phonon scattering and randomly sampled four-phonon processes, after a fit of force constants to given forces (12 atoms, 810 three-phonon q-points): 4.7 min on 16 vCPUs (AMD EPYC).", "Together these used 17 vCPU-hours."]}}